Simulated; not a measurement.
{"formula": "Ni5AsSe2", "space_group": "I4/mmm", "property": "Bader charges", "method": {"name": "r²SCAN+rVV10, with Bader's analysis of the density", "program": "our DFT code", "known_error": "In our tests on over 100 crystals, our DFT code's and VASP's mean charges of an element differed by 0.01 e in the median, and by about 0.3 e at most, in perchlorates, where our DFT code's match a calculation with all the electrons."}, "notes": ["Sites are numbered by element in the order of the structure's list, and are given only where an element's atoms differ by 0.05 e or more.", "A Bader charge is not an oxidation state: in a salt it's usually smaller, and in an alloy it also counts how the atoms share the space.", "Our own script averages the atoms' charges, and gives any maximum of the density on a bond between two like atoms of a non-metal or metalloid to those atoms.", "Electrons between the atoms, as in an electride, count as an atom's unless the density has a maximum there."], "caution": "The crystal's structure or ground state is in some doubt; see the notes after the results.", "values": {"mean_charges_e": {"Ni": 0.16, "As": -0.17, "Se": -0.33}, "charges_of_unlike_sites_e": {"Ni1": 0.04, "Ni2": 0.19}, "mean_basin_volumes_Å3": {"Ni": 10.8, "As": 14.0, "Se": 23.6}}, "structure": {"cell": {"a": 3.619, "c": 17.586}, "sites": [["Ni", "2a", 0, 0, 0], ["Ni", "8g", 0, 0.5, 0.0965], ["As", "2b", 0, 0, 0.5], ["Se", "4e", 0, 0, 0.1789]], "relaxed_in": "r²SCAN+rVV10", "starting_structure": "a calculated one from the Alexandria database"}, "ground_state": {"method": "r²SCAN+rVV10", "program": "our DFT code", "energy_above_hull_meV_per_atom": 23, "magnetic_order": "ferromagnetic", "kind_of_order_is_decided_in_this_method": false}, "notes_on_the_results": {"notes": ["The remaining notes are on the crystal's structure and ground state.", "The magnetic order is undecided, since the lowest states are too close to rank with confidence. DFT often gives a metal weak moments that the real one lacks, so this one's may not be real."]}, "run_times": {"this_property": ["Our DFT code, r²SCAN+rVV10 single point with Bader charges (8 atoms, 784 k-points, spin-polarised): 25 s on 16 vCPUs (AMD EPYC)."]}}